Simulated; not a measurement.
{"formula": "Sr2PdAu3", "space_group": "Pmm2", "property": "plasma frequency and Fermi velocity", "method": {"name": "r²SCAN", "program": "The DFT code and BoltzTraP2 26.3.1", "known_error": "In our tests on 28 metals, its plasma frequencies missed the measured ones by 13% in the median and were mostly too high, most of all in the magnets Fe and FeSn, at 1.7 and 2.6 times the measured."}, "notes": ["BoltzTraP2 interpolated the bands from 1573 irreducible k-points. The sums over the Fermi surface are at 300 K, without spin–orbit coupling. The plasma frequency is Drude's, unscreened. All electrons are taken to have one mean free path λ, which isn't calculated. Correlations that make electrons heavier are left out."], "structure": {"cell": {"a": 3.973, "b": 4.665, "c": 8.113}, "sites": [["Sr", "1a", 0, 0, 0], ["Sr", "1b", 0, 0.5, 0.4857], ["Pd", "1c", 0.5, 0, 0.3229], ["Au", "1c", 0.5, 0, 0.6512], ["Au", "1d", 0.5, 0.5, 0.1641], ["Au", "1d", 0.5, 0.5, 0.8269]], "relaxed_in": "r²SCAN", "starting_structure": "a calculated one from the Alexandria database"}, "values": {"plasma_frequency_eV": 4.54, "rms_fermi_velocity_1e5_m_per_s": 7.87, "resistivity_times_mean_free_path_1e-16_ohm_m2": 19.3, "lowest_plasma_frequency_eV": 3.71, "highest_plasma_frequency_eV": 5.2, "resistivity_times_mean_free_path_along_best_axis_1e-16_ohm_m2": 14.1, "resistivity_times_mean_free_path_along_worst_axis_1e-16_ohm_m2": 32.2}, "ground_state": {"method": "r²SCAN", "program": "dft", "energy_above_hull_meV_per_atom": 25, "magnetic_order": "none"}, "notes_on_the_results": {"notes": ["The plasma frequency is 5.20 eV along b, 4.59 along c and 3.71 along a, with a root mean square of 4.54. On their own k-mesh, these sums have 0.32 states per eV and atom at the Fermi level.", "The resistivity times λ is 14.1 × 10⁻¹⁶ Ω m² along b, 18.6 along c and 32.2 along a, with a harmonic mean of 19.3."]}, "run_times": {"this_property": ["r²SCAN single point with band energies (6 atoms, 280 k-points, bands at 92 k-points): 26 s on 4 vCPUs (AMD EPYC).", "r²SCAN single point with band energies, 6 runs (6 atoms, 280 k-points): from 8 s (bands at 320 k-points) to 34 s (bands at 1,573 k-points) on 16 vCPUs (AMD EPYC), summing to 96 s.", "BoltzTraP2, band interpolation and Boltzmann transport, 4 runs (6 atoms, 4 bands): from 7 s (92 irreducible k-points) to 17 s (1,573 irreducible k-points) on 4 vCPUs (AMD EPYC), summing to 43 s.", "Together these used 30 vCPU-minutes."]}}